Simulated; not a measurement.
{"formula": "CsSbS2", "space_group": "P2_1/c", "property": "large polarons", "method": {"name": "r²SCAN+rVV10, by Fröhlich's model and Feynman's solution of it, from the band masses, the Born charges and the vibrations at Γ, with the response to a field in r²SCAN", "program": "dft", "known_error": "In our tests on six simple semiconductors and halides, the electrons' coupling lay within 20% of the value that follows from measurements in five (listed by Devreese, arXiv:cond-mat/0004497) and was half of it in CuCl (whose measured phonon we took from memory), and holes, edges of d or f bands and compounds of Pb, Bi or Po weren't tested."}, "notes": ["Spin–orbit coupling is left out. Where an edge is made of the levels of Sb, other than s levels, it can change that carrier's mass severalfold, and the other values change with the mass.", "Masses are in electron masses, at the polar phonons' energy from each band edge, and α is the Fröhlich coupling. The model leaves out short-range forces, which can trap a carrier whatever its α.", "Here k is in the reciprocal vectors of the cell that is given.", "The remaining notes are on the crystal's structure and ground state.", "The gap in r²SCAN+rVV10 is typically 20 to 30% too narrow, by our tests."], "structure": {"cell": {"a": 7.539, "b": 9.802, "c": 7.121, "beta": 102.32}, "sites": [["Cs", "4e", 0.1564, 0.0688, 0.2896], ["Sb", "4e", 0.4059, 0.6675, 0.3617], ["S", "4e", 0.1849, 0.7452, 0.547], ["S", "4e", 0.3174, 0.0655, 0.8019]], "relaxed_in": "r²SCAN+rVV10", "starting_structure": "a measured one from the Crystallography Open Database"}, "values": {"electron_frohlich_coupling": 3.57, "electron_polaron_binding_meV": 72, "electron_polaron_mass_m_e": 1.7, "hole_frohlich_coupling": null, "hole_polaron_binding_meV": null, "hole_polaron_mass_m_e": null, "mean_longitudinal_polar_phonon_meV": 20}, "ground_state": {"method": "r²SCAN+rVV10", "program": "dft", "energy_above_hull_meV_per_atom": 0, "magnetic_order": "none"}, "notes_on_the_results": {"notes": ["ε∞ is 5.21 and ε₀ is 16.6, and 1/ε∞ − 1/ε₀, as a mean over directions, is 0.131. The longitudinal polar modes that screen most lie between 6 and 44 meV. One mean stands for them only roughly.", "Electrons, at a point near k = (0.33, 0, 0): the conductivity mass is 0.57, and α uses ⟨√m⟩² = 0.85. Summed over the polar modes, α is 3.57, and with a mean phonon of 19 meV the length √(ħ/2mω) is 15.3 Å. The polaron is bound by 71.8 meV, and its mass is 1.7. With the band's anisotropy, the coupling adds to the polaron's mass, to first order, as α = 4.99 would in a round band. By direction and band, the masses run from about 0.22 to 6.5 or more, so one mass stands for them only roughly. The band is no ellipsoid, and by a rough estimate its warping could change the polaron's mass by a tenth to a fifth.", "Holes, at a point near k = (0.05, 0, 0.34): the conductivity mass is 1.3, and α uses ⟨√m⟩² = 1.3. Summed over the polar modes, α is 4.26, and with a mean phonon of 20 meV the length √(ħ/2mω) is 11.9 Å. The polaron is bound by 90.1 meV, and its mass is 3.7. None of these numbers for the holes counts as a value, since in r²SCAN+rVV10 another valley at a point near k = (0.14, 0.37, 0.16), or a flat stretch of the band, lies within 0.05 eV of their edge, and the model leaves that out.", "Each band within 0.12 eV of an edge is calculated out to 0.4 Å⁻¹ from it, and interpolated smoothly between the calculated directions. The conductivity mass is from the carriers' mean squared speed in those bands, by Boltzmann's weights. Their kT is set to two fifths of the phonons' energy, so that a parabolic band's current would be carried at that energy.", "For the coupling and the range of masses, a band is taken as a parabola in each direction, which understates α and the polaron's mass where it flattens further out. Where it doesn't reach the phonons' energy, the parabola is fitted where it comes nearest to that, and is rough. In the coupling, a split-off band counts by its Boltzmann factor at 300 K, or is left out if it's over 0.04 eV away and flat in some direction. A polaron's mass is the conductivity mass times the factor that Feynman's whole solution gives for the ellipsoid that best fits its band."]}, "run_times": {"this_property": ["r²SCAN+rVV10 finite-difference Γ-point phonons with their ground state (16 atoms, 36 k-points): 1.9 min on 16 vCPUs (AMD EPYC).", "r²SCAN DFPT permittivity and Born charges with their ground state (16 atoms, 36 k-points, further k-points of its own for the field's response): 23 s on 16 vCPUs (Intel Xeon).", "r²SCAN+rVV10 single point with band energies, 2 runs (16 atoms, 20 k-points, bands at 197 k-points): 21 to 24 s each on 16 vCPUs (AMD EPYC).", "r²SCAN+rVV10 single point with band energies, 2 runs (16 atoms, 20 k-points, bands at 1 k-point): 10 to 12 s each on 4 vCPUs (Intel Xeon).", "r²SCAN+rVV10 single point with band energies, 3 runs (16 atoms, 20 k-points): from 9 s (bands at 15 k-points) to 2.0 min (bands at 197 k-points) on 16 vCPUs (Intel Xeon), summing to 2.3 min.", "Together these used 87 vCPU-minutes."]}}